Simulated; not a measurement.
{"formula": "CrPt8Cu2", "space_group": "C2/m", "property": "relaxed structure and formation energy", "method": {"name": "r²SCAN", "program": "our DFT code", "known_error": "On magnetic metals in our tests, it missed measured formation enthalpies by 0.08 eV per atom and volumes by 2% on average. Its competing phases and elements may have used any of our builds. Put on one zero, their energies agreed within 0.13 meV per atom in nine of ten, but about one magnetic run in fifty ended in another state."}, "notes": ["A learned potential took the relaxation's first steps, and DFT finished it. No distortion of lower symmetry was looked for, except any that an order of spins or orbitals brings, so the crystal may be unstable against one.", "The values with spin–orbit coupling rest on a further run, with no atom moved and the spins started along c. All the others leave it out. In our tests on six compounds, our DFT code and VASP differed by 0.01 eV per atom on average in the coupling's effect on the formation energy.", "The hull is built from a list of measured and predicted phases of these elements, in the same method. Most of those were relaxed by a learned potential and then loosely by DFT, which in a few left the potential's cell as it was.", "In our tests the cohesive energies of 22 transition metals missed by 0.4 eV per atom on average, and a compound carries its elements' errors in proportion.", "The states at the Fermi level are averaged over about 0.1 eV.", "A label such as Pt1 counts that element's sites, in the structure's order.", "The formation energy is relative to antiferromagnetic bcc Cr, fcc Pt and fcc Cu.", "Our list of phases has no other structure of this formula, so none was compared.", "r²SCAN puts the magnetic metals Cr, Fe and Co too low in energy beside many of their compounds, so one that has been made can seem unstable, most of all where that element is among its competing phases. In our tests, the formation energies of CoSb, Co₂P, Zr₂Co, HfCo₂, FeGe, FeSi and Cr₃Si lay about 0.1 to 0.2 eV per atom above measured ones, but those of Pt's alloys with Cr or Fe (CrPt₃, FePt, FePt₃ and Fe₃Pt) lay about as far below.", "r²SCAN can give a metal moments that are too large, or that the real one lacks, and can choose the wrong order."], "values": {"formation_energy_eV_per_atom": -0.184, "energy_above_hull_meV_per_atom": 35, "cohesive_energy_eV_per_atom": 5.34, "band_gap_eV": 0.0, "states_at_fermi_level_per_eV_per_atom": 0.87, "unenhanced_sommerfeld_coefficient_mJ_per_K2_per_mol_of_atoms": 2.05, "density_g_per_cm3": 18.08, "volume_Å3_per_atom": 14.53, "magnetic_order": "antiferromagnetic", "kind_of_order_is_decided_in_this_method": true, "net_moment_μB_per_formula_unit": 0.0, "formation_energy_with_spin_orbit_eV_per_atom": -0.172, "band_gap_with_spin_orbit_eV": 0.0, "states_at_fermi_level_with_spin_orbit_per_eV_per_atom": 0.88, "dimensions_of_bonding": 3, "is_polar": false, "nearest_neighbours_Å": {"Pt–Cu": 2.66, "Pt–Pt": 2.69, "Cr–Pt": 2.7}, "neighbours": {"Cr": "12 Pt at 2.70 to 2.78 Å [cuboctahedron]", "Pt1": "3 Cu (1 at 2.66 and 2 at 2.70 Å), 8 Pt at 2.69 to 2.89 Å and 1 Cr at 2.70 Å [cuboctahedron]", "Pt2": "8 Pt at 2.71 to 2.81 Å, 3 Cu (1 at 2.72 and 2 at 2.79 Å) and 1 Cr at 2.72 Å [cuboctahedron]", "Pt3": "7 Pt at 2.69 to 2.78 Å, 3 Cu (1 at 2.69 and 2 at 2.73 Å) and 2 Cr at 2.74 Å [cuboctahedron]", "Pt4": "1 Cu at 2.70 Å, 9 Pt at 2.72 to 2.78 Å and 2 Cr at 2.78 Å [cuboctahedron]", "Cu": "10 Pt at 2.66 to 2.79 Å and 2 Cu at 2.73 Å [cuboctahedron]"}, "shortest_distances_of_other_pairs_Å": {"Cr–Cu": 3.85, "Cr–Cr": 3.88}, "lowest_mixture_of_other_formulas": [{"formula": "CrPt6Cu", "space_group": "P4/mmm", "share_of_atoms": 0.727, "formation_energy_eV_per_atom": -0.243, "structure_is_from": "Alexandria"}, {"formula": "Pt3Cu", "space_group": "Cmmm", "share_of_atoms": 0.182, "formation_energy_eV_per_atom": -0.141, "structure_is_from": "Alexandria"}, {"formula": "PtCu", "space_group": "R-3m", "share_of_atoms": 0.091, "formation_energy_eV_per_atom": -0.184, "structure_is_from": "the Materials Project"}], "energy_above_that_mixture_meV_per_atom": 35}, "structure": {"cell": {"a": 13.92, "b": 3.88, "c": 6.159, "beta": 106.06}, "sites": [["Cr", "2a", 0, 0, 0], ["Pt", "4i", 0.0949, 0, 0.4467], ["Pt", "4i", 0.1818, 0, 0.9158], ["Pt", "4i", 0.3631, 0, 0.8148], ["Pt", "4i", 0.4515, 0, 0.275], ["Cu", "4i", 0.2732, 0, 0.3674]], "relaxed_in": "r²SCAN", "before_relaxation": {"source": "a calculated one from the Alexandria database", "space_group": "C2/m", "cell": {"a": 14.012, "b": 3.925, "c": 6.188, "beta": 105.87}, "sites": [["Cr", "2a", 0, 0, 0], ["Pt", "4i", 0.0944, 0, 0.4471], ["Pt", "4i", 0.1815, 0, 0.9142], ["Pt", "4i", 0.3643, 0, 0.8168], ["Pt", "4i", 0.4523, 0, 0.2733], ["Cu", "4i", 0.2729, 0, 0.3669]]}}, "run_times": {"relaxation_and_ground_state": ["The learned potential PET-OMat, first guess at the structure, which DFT may not use (11 atoms): 9 s on 4 vCPUs (AMD EPYC).", "Our DFT code, r²SCAN single point, 2 runs (11 atoms): 14 s (72 k-points, spin-polarised) and 23 s (336 k-points, light settings) on 4 vCPUs (AMD EPYC).", "Our DFT code, r²SCAN single point, 12 runs (spin-polarised): from 10 s (11 atoms, 288 k-points, light settings) to 85 s (22 atoms, 320 k-points) on 16 vCPUs (AMD EPYC), summing to 5.8 min.", "Our DFT code, r²SCAN relaxation, 4 runs (spin-polarised): from 24 s (11 atoms, 240 k-points, 5 steps) to 56 s (11 atoms, 640 k-points, 4 steps) on 16 vCPUs (AMD EPYC), summing to 2.7 min.", "Our DFT code, r²SCAN single point with band energies, 2 runs (22 atoms, 320 k-points, bands at 185 k-points, spin-polarised): 2.1 to 2.3 min each on 16 vCPUs (AMD EPYC).", "Our DFT code, r²SCAN single point with density of states (22 atoms, 60 k-points, 480-point k-mesh for the density of states, spin-polarised): 61 s on 16 vCPUs (AMD EPYC).", "Our DFT code, r²SCAN+SOC single point with density of states (22 atoms, 60 k-points, 480-point k-mesh for the density of states): 4.5 min on 16 vCPUs (AMD EPYC).", "Together these used 5.0 vCPU-hours."]}}